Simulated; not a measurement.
{"material": "TiN(001) on OsO₂(110) (rutile structure)", "family": "metal films on ceramics with which they would react", "design": {"metal": "TiN(001)", "substrate": "OsO2(110)"}, "interface": "TiN(001) on OsO₂(110) (rutile structure)", "metal_structure": "rock salt", "model": "A clean film on a clean face, at 0 K. It is strained to a common cell with at least six of its atoms to a layer, and never to a smaller one or a multiple of that, even where the two lattices match, so it usually meets the face at many different sites. The work of adhesion is the work to part them, or twice the metal's surface energy if that is less. The contact angle follows from it by the Young–Dupré equation.", "method": "r²SCAN+rVV10 with PAW at 450 eV, in the DFT code. The learned potential PET-MAD searched for the face's reconstruction and the film's placing, and DFT relaxed the lowest that it found, with the ceramic's lower half held and the film's outer layers rigid. There is no dipole correction. Each material's crystal and surface energy, and an insulator's band edges, were calculated once beforehand, and aren't among this design's timed runs.", "check_against_measurements": {"summary": "This method failed its check. On 45 pairs that would react, changes in the work of adhesion were 1.3 J/m² from those of liquid drops, mostly read at second hand, where 0.45 was allowed and predicting none gives 0.94. Under half of the large changes had the right sign. The drops' works were divided by 0.78, for temperature. A real drop lies on the products of its reaction, while this film lies on the unreacted crystal. The angle was not scored, and the height and any barrier are unchecked.", "properties": {}}, "warnings": ["The film is perfectly ordered, and none of its elements is let gather at a face. Its contact angle is only formal."], "caution": "Some of these results are doubtful; see the notes after them.", "work_of_adhesion_J_per_m2": 3.07, "work_to_part_J_per_m2": 3.07, "work_to_part_before_sides_relax_J_per_m2": 5.64, "work_to_part_by_PET_MAD_J_per_m2": 1.75, "given_back_as_sides_relax_J_per_m2": {"film": 2.01, "ceramic": 0.56}, "contact_angle_degrees": 44, "metal_surface_energy_J_per_m2": 1.78, "ceramic_surface_energy_mean_of_both_faces_J_per_m2": 2.04, "first_layer_above_highest_ceramic_atom_angstrom": 1.58, "first_layer_to_nearest_ceramic_atom": {"N–O": {"least_angstrom": 2.46, "mean_angstrom": 2.68, "film_atoms": 5, "film_atoms_near_the_least": 4, "near_means_within_angstrom": 0.35}, "N–Os": {"least_angstrom": 2.17, "mean_angstrom": 3.04, "film_atoms": 5, "film_atoms_near_the_least": 1, "near_means_within_angstrom": 0.35}, "Ti–O": {"least_angstrom": 1.92, "mean_angstrom": 2.09, "film_atoms": 5, "film_atoms_near_the_least": 5, "near_means_within_angstrom": 0.35}, "Ti–Os": {"least_angstrom": 2.48, "mean_angstrom": 2.92, "film_atoms": 5, "film_atoms_near_the_least": 3, "near_means_within_angstrom": 0.35}}, "in_the_top_angstrom_of_a_cell_of_the_bare_face": "1 O", "area_angstrom2": 40.2, "film_principal_strains": [-0.0449, -0.0573], "angle_as_laid_between_film_shortest_in_plane_bond_and_face_shortest_repeat_degrees": 18.2, "k_mesh": [4, 4, 1], "crystals": ["OsO₂ is indexed in P42/mnm, with a = 4.453 Å, c = 3.190 Å, as DFT relaxed it. It started from the Crystallography Open Database's entry 9007542, which PET-MAD relaxed first."], "structure_relaxed_by_PET_MAD": {"cell_angstrom": [[-6.298, 0.0, 0.0], [0.0, -6.381, 0.0], [0.0, 0.0, 27.986]], "elements": ["O", "O", "Os", "Os", "Os", "Os", "O", "O", "O", "O", "O", "O", "O", "O", "Os", "Os", "Os", "Os", "O", "O", "O", "O", "O", "O", "O", "O", "Os", "Os", "Os", "Os", "O", "O", "O", "O", "O", "O", "Ti", "Ti", "Ti", "Ti", "Ti", "N", "N", "N", "N", "N", "Ti", "Ti", "Ti", "Ti", "Ti", "N", "N", "N", "N", "N", "Ti", "Ti", "Ti", "Ti", "Ti", "N", "N", "N", "N", "N", "Ti", "Ti", "Ti", "Ti", "Ti", "N", "N", "N", "N", "N"], "positions_angstrom": [[-3.152, -3.189, 5.5], [-3.152, -6.38, 5.5], [-0.003, -3.189, 6.724], [-0.003, -6.379, 6.724], [-3.152, -1.594, 6.574], [-3.152, -4.784, 6.574], [-5.106, -1.594, 6.613], [-5.106, -4.784, 6.613], [-1.198, -1.594, 6.614], [-1.198, -4.784, 6.614], [-3.151, -3.189, 7.866], [-3.151, -6.38, 7.866], [-0.0, -3.19, 8.607], [-0.0, -6.38, 8.607], [-3.149, -3.19, 9.802], [-3.149, 0.0, 9.802], [0.0, -1.595, 9.802], [0.0, -4.786, 9.802], [-1.941, -1.595, 9.802], [-1.941, -4.786, 9.802], [-4.356, -1.595, 9.802], [-4.356, -4.786, 9.802], [-0.016, -3.189, 11.039], [0.022, -6.375, 11.074], [-3.161, -3.198, 11.714], [-3.154, -6.392, 11.724], [-0.008, -3.202, 12.998], [-0.035, -6.367, 13.115], [-3.124, -1.614, 12.914], [-3.167, -4.786, 12.908], [-5.101, -1.604, 13.113], [-5.102, -4.77, 13.034], [-1.198, -1.616, 12.997], [-1.237, -4.772, 12.991], [-3.193, -3.207, 14.094], [-3.116, -6.389, 14.123], [-4.699, -7.292, 15.139], [-2.293, -6.067, 15.94], [-6.039, -4.789, 15.928], [-3.51, -9.838, 15.951], [-7.273, -8.592, 15.998], [-4.209, -5.444, 16.101], [-1.615, -4.137, 16.065], [-5.403, -9.18, 15.888], [-2.924, -7.945, 16.137], [-6.662, -6.664, 15.239], [-6.658, -6.676, 18.361], [-4.165, -5.42, 18.186], [-1.628, -4.125, 18.187], [-5.406, -9.214, 18.18], [-2.904, -7.942, 18.196], [-4.787, -7.316, 18.245], [-2.256, -6.037, 18.154], [-6.042, -4.773, 18.115], [-3.524, -9.869, 18.173], [-7.287, -8.572, 18.111], [-4.783, -7.314, 20.373], [-2.264, -6.038, 20.373], [-6.042, -4.762, 20.373], [-3.523, -9.866, 20.373], [-7.302, -8.59, 20.373], [-4.153, -5.4, 20.373], [-1.634, -4.123, 20.373], [-5.413, -9.228, 20.373], [-2.894, -7.952, 20.373], [-6.672, -6.676, 20.373], [-6.672, -6.676, 22.486], [-4.153, -5.4, 22.486], [-1.634, -4.123, 22.486], [-5.413, -9.228, 22.486], [-2.894, -7.952, 22.486], [-4.783, -7.314, 22.486], [-2.264, -6.038, 22.486], [-6.042, -4.762, 22.486], [-3.523, -9.866, 22.486], [-7.302, -8.59, 22.486]]}, "structure_relaxed_by_DFT": {"cell_angstrom": [[-6.298, 0.0, 0.0], [0.0, -6.381, 0.0], [0.0, 0.0, 27.986]], "elements": ["O", "O", "Os", "Os", "Os", "Os", "O", "O", "O", "O", "O", "O", "O", "O", "Os", "Os", "Os", "Os", "O", "O", "O", "O", "O", "O", "O", "O", "Os", "Os", "Os", "Os", "O", "O", "O", "O", "O", "O", "Ti", "Ti", "Ti", "Ti", "Ti", "N", "N", "N", "N", "N", "Ti", "Ti", "Ti", "Ti", "Ti", "N", "N", "N", "N", "N", "Ti", "Ti", "Ti", "Ti", "Ti", "N", "N", "N", "N", "N", "Ti", "Ti", "Ti", "Ti", "Ti", "N", "N", "N", "N", "N"], "positions_angstrom": [[-3.152, -3.189, 5.5], [-3.152, -6.38, 5.5], [-0.003, -3.189, 6.724], [-0.003, -6.379, 6.724], [-3.152, -1.594, 6.574], [-3.152, -4.784, 6.574], [-5.106, -1.594, 6.613], [-5.106, -4.784, 6.613], [-1.198, -1.594, 6.614], [-1.198, -4.784, 6.614], [-3.151, -3.189, 7.866], [-3.151, -6.38, 7.866], [-0.0, -3.19, 8.607], [-0.0, -6.38, 8.607], [-3.149, -3.19, 9.802], [-3.149, 0.0, 9.802], [0.0, -1.595, 9.802], [0.0, -4.786, 9.802], [-1.941, -1.595, 9.802], [-1.941, -4.786, 9.802], [-4.356, -1.595, 9.802], [-4.356, -4.786, 9.802], [0.02, -3.182, 10.981], [0.027, -6.381, 11.078], [-3.197, -3.221, 11.713], [-3.211, -6.422, 11.717], [-0.05, -3.258, 13.077], [-0.037, -6.415, 13.139], [-3.184, -1.64, 12.896], [-3.152, -4.819, 12.886], [-5.12, -1.651, 13.184], [-5.096, -4.801, 13.173], [-1.248, -1.646, 13.068], [-1.249, -4.83, 12.914], [-3.094, -3.239, 14.088], [-3.109, -6.415, 14.094], [-4.652, -7.298, 15.181], [-2.208, -6.074, 15.853], [-5.956, -4.732, 15.204], [-3.449, -9.85, 15.958], [-7.252, -8.68, 15.176], [-4.206, -5.394, 16.046], [-1.479, -4.156, 16.024], [-5.373, -9.126, 15.94], [-2.799, -7.963, 16.083], [-6.63, -6.684, 15.267], [-6.604, -6.671, 18.316], [-4.126, -5.4, 18.068], [-1.547, -4.117, 18.058], [-5.383, -9.194, 17.978], [-2.831, -7.94, 18.08], [-4.739, -7.313, 18.196], [-2.192, -6.026, 18.068], [-5.981, -4.744, 18.234], [-3.476, -9.863, 18.122], [-7.246, -8.573, 18.22], [-4.729, -7.305, 20.347], [-2.21, -6.029, 20.347], [-5.989, -4.753, 20.347], [-3.47, -9.857, 20.347], [-7.248, -8.581, 20.347], [-4.099, -5.391, 20.347], [-1.58, -4.115, 20.347], [-5.359, -9.219, 20.347], [-2.84, -7.943, 20.347], [-6.618, -6.667, 20.347], [-6.618, -6.667, 22.46], [-4.099, -5.391, 22.46], [-1.58, -4.115, 22.46], [-5.359, -9.219, 22.46], [-2.84, -7.943, 22.46], [-4.729, -7.305, 22.46], [-2.21, -6.029, 22.46], [-5.989, -4.753, 22.46], [-3.47, -9.857, 22.46], [-7.248, -8.581, 22.46]]}, "notes_on_the_results": {"known_limit": "The work to part is the strained film's, while the metal's surface energy is the unstrained one. The contact angle, the cap on the work of adhesion and any interface energy therefore mix the two, and may be biased where the strain changes the film's area by over 5%, as it does in this cell. The size of that bias wasn't calculated. There is no Hubbard U, and no spin unless the metal is a magnet, so the oxide's metal ions at the cut face may be poorly described. ", "warnings": ["The first layer has been pulled out of shape. For 3 of its 5 Ti and 1 of its 5 N, the nearest atom of the film's other layers is 3.02 to 3.05 Å away, against 2.11 Å as it was laid. Parting the film just behind that layer wasn't calculated.", "By PET-MAD's energies of known phases, these two would react, by 0.58 eV an atom. This is their contact before any new phase has grown."]}, "run_times": ["search of a film's placings with PET-MAD (76 atoms): 68 s on 16 vCPUs (Intel Xeon).", "r²SCAN+rVV10 relaxation of a slab, 5 runs (36 to 76 atoms): 26 to 858 s each on 16 vCPUs (AMD EPYC, Intel Xeon)."]}